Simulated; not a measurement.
{"fragment": "IrH(PF3)4", "formula": "IrP4HF12", "face": "IrSi(011)", "about": "Part of a network of reactions for the thermal atomic layer deposition of IrSi on itself. The slab was cut from the crystal at rev-vdW-DF2's lattice (a = 5.556, b = 3.295, c = 6.265 Å), and is 7.4 Å thick, with its lowest 50% of atoms held and Si outermost. In rev-vdW-DF2 it had the lowest surface energy, by only 1 to 3%, of 38 endings of 9 low-index faces that aren't polar, each in its smallest cell, at chemical potentials midway between those of the film's equilibria with its two neighbouring solids. In rev-vdW-DF2's tests of this slab with Cl, CO and an adatom, a finer k-mesh than the energies' moved an energy of adsorption by up to 0.03 eV (1.6%), and more held layers by 0.07 eV (4.1%), where the percentages are of those energies' mean size.", "method": "Plane-wave PAW DFT. rev-vdW-DF2 made the structures and vibrations, from starts that learned potentials proposed, and r²SCAN+rVV10, optB88-vdW and RPBE are single points on those structures. optB88-vdW is close kin to rev-vdW-DF2, so their agreement shows little, and RPBE has no dispersion, so it binds large fragments too weakly. A star marks what is adsorbed. Each fragment is alone in its cell on a clean face, where a film that grows is crowded and rough. Energies are electronic, with no zero-point energy unless they say so. The slab is Ir48Si48, with its lowest 48 atoms held, in a cell of 1.57 nm² by 27.5 Å, with a dipole correction. Its k-mesh is 2×2 shifted for structures and 2×2 shifted for energies, which are extrapolated from a Gaussian smearing of 0.2 eV. Each energy had a search for lower electronic states. rev-vdW-DF2's also tested for a magnet, and the other methods have spin only where it found one. Free molecules and solids were relaxed in rev-vdW-DF2 too, in cells and meshes of their own, and each method has one cutoff for them and the slab. Atoms count as bonded within 1.22 times the sum of their covalent radii plus 0.1 Å, and hollows of different stacking aren't told apart. Wavenumbers are with the slab held still, so by the reduced mass the stretch of a bond to one of its atoms is too low, by up to about half where that atom is much the lighter.", "search": "The learned potential PET-MAD relaxed 112 starts, which were made by bringing the free molecule down onto the face, and as that could put its centre on the slab, 72 more that were docked. It then tried 96 changes to the lowest. Another learned potential relaxed 144 more starts. DFT relaxed 4 of the proposed structures.", "known_errors": ["Against 9 binding energies of H, O and small molecules on Ru, Rh and Ir, derived from measurements, the mean absolute error was 0.33 eV (29% of the mean size) in rev-vdW-DF2, 0.49 (43%) in r²SCAN+rVV10, 0.33 (29%) in optB88-vdW and 0.29 (25%) in RPBE. In rev-vdW-DF2, all of them were too strong. RPBE's error is mostly that of NH₃ and two alkanes, which it binds too weakly or not at all. In rev-vdW-DF2, 7 differences between them of over 0.2 eV (0.61 on average) were 25% off, and 100% had the right sign. So rev-vdW-DF2 missed our pass mark (0.2 eV and 25%, with differences under 50% off and 85% right in sign). Trends between faces are barely tested. No measured case had a halogen, a precursor or a large ligand, or was on Mo or a compound.", "In all 26 whole reactions that were checked against tabulated enthalpies (of metal halides, carbonyls and RuO₄), all four methods put the way from the gaseous precursor to the film too far uphill, by a mean 1.6 to 1.9 eV a molecule (47% to 57% of the mean size). Their spread doesn't show this error, and how it's shared among the steps is unknown.", "A random 75 early fragments were searched again, about three times as hard and from another seed. In rev-vdW-DF2 that found a state over 0.1 eV lower (3% of a mean formation energy) in 6 of them, by at most 0.8 eV. The larger ones among them had had about 50 to 65 starts on PET-MAD, where later ones have 112."], "adsorption_energy_eV": {"reaction": "IrH(PF3)4(g) → IrH(PF3)4*", "rev-vdW-DF2": -0.95, "r²SCAN+rVV10": -1.25, "optB88-vdW": -1.18, "RPBE": 0.7, "range": "1.95 eV, 191% of their mean size (0.30 eV without RPBE)", "signs": "differ, but only by RPBE's"}, "formation_energy_eV": {"reaction": "Ir(solid) + 12 HF(g) + 4 PH3(g) → IrH(PF3)4* + 11.5 H2(g)", "rev-vdW-DF2": -8.55, "r²SCAN+rVV10": -9.88, "optB88-vdW": -9.32, "RPBE": -5.08, "range": "4.80 eV, 58% of their mean size (1.33 eV without RPBE)", "signs": "agree"}, "desorption": {"about": "Whole, by detailed balance with an ideal gas, assuming that every collision sticks with no barrier, on 15 sites a nm². It may react sooner. The adsorbate's atoms vibrate harmonically on a rigid slab, with imaginary modes and those under 50 cm⁻¹ raised to that, which understates the entropy of what is loosely bound.", "°C": [200, 300, 400], "rev-vdW-DF2_zero_point_change_on_adsorbing_eV": 0.01, "free_energy_of_adsorption_at_10_Pa_eV": {"rev-vdW-DF2": [0.58, 0.89, 1.2], "r²SCAN+rVV10": [0.28, 0.58, 0.89], "optB88-vdW": [0.35, 0.66, 0.96]}, "log10_rate_constant_per_s": {"rev-vdW-DF2": [9.8, 11.3, 12.4], "r²SCAN+rVV10": [6.5, 8.6, 10.1], "optB88-vdW": [7.3, 9.3, 10.7], "range": [3.3, 2.7, 2.3]}, "unbound_at_this_structure_or_too_weakly_bound_for_a_rate_in": ["RPBE"]}, "in_rev-vdW-DF2": {"bonded": "Ir to 1 Si; P to 1 Si", "bonds_to_the_slab_Å": {"Ir1–Si(s)": [2.55], "P11–Si(s)": [2.3]}, "own_bonds_Å": {"Ir1–P3": 2.3, "F2–P3": 1.56, "P3–F4": 1.56, "P3–F5": 1.58, "Ir1–P7": 2.25, "F6–P7": 1.57, "P7–F8": 1.56, "P7–F9": 1.58, "Ir1–P11": 2.44, "F10–P11": 1.7, "P11–F12": 1.75, "P11–F13": 1.6, "Ir1–P15": 2.28, "F14–P15": 1.57, "P15–F16": 1.56, "P15–F17": 1.57, "Ir1–H18": 1.63}, "bader_charge_e": -0.79, "bader_charges_e": {"Ir1": -0.2, "F2": -0.8, "P3": 2.49, "F4": -0.78, "F5": -0.79, "F6": -0.8, "P7": 2.48, "F8": -0.81, "F9": -0.79, "F10": -0.8, "P11": 1.51, "F12": -0.79, "F13": -0.79, "F14": -0.79, "P15": 2.51, "F16": -0.78, "F17": -0.79}, "work_function_eV": {"clean": 4.95, "with_it": 5.05}, "largest_move_of_a_slab_atom_Å": 0.33, "wavenumbers_cm-1": "17 19 30 35 43 50 57 63 66 74 82 85 99 136 149 155 165 180 188 194 195 205 208 209 228 239 252 341 346 350 357 364 373 382 443 444 477 480 486 511 581 706 767 790 810 812 837 844 851 864 868 877 889 2078", "poses_and_their_eV_above_it_on_the_structures_mesh": [["Ir to 1 Si; P to 1 Si", 0.0], ["Ir to 1 Si; P to 1 Si", 0.09], ["Ir to 1 Si; P to 1 Si; H to 1 Ir", 0.23], ["no bond to the slab", 0.34]], "structure_Å": "Ir1 0.00 0.00 2.79; F2 3.28 -0.83 2.37; P3 2.17 -0.48 3.41; F4 2.43 -1.60 4.47; F5 2.92 0.71 4.13; F6 1.46 3.03 2.71; P7 0.16 2.23 3.08; F8 -0.93 3.16 2.47; F9 0.05 2.72 4.58; F10 -2.11 -2.22 2.52; P11 -0.42 -2.36 2.31; F12 1.29 -2.70 2.16; F13 -0.41 -3.38 3.55; F14 -2.23 0.69 5.07; P15 -1.01 -0.26 4.82; F16 -1.65 -1.60 5.30; F17 -0.17 0.08 6.11; H18 -1.48 0.25 2.18; Si(s) 0.46 0.25 0.30; Si(s) -0.76 -3.02 0.14"}, "run_times": ["a search for a fragment's poses with the learned potential PET-MAD (114 atoms): 1,962 s on 16 vCPUs (AMD EPYC).", "relaxations with a learned potential, and not DFT (114 atoms): 32 s on one shared H100.", "rev-vdW-DF2 relaxation of a slab, 5 runs (96 to 114 atoms): 55 to 1,329 s each on 16 vCPUs (AMD EPYC, Intel Xeon).", "rev-vdW-DF2 single point on a slab, with a search for lower electronic states, 3 runs (96 to 114 atoms): 26 to 409 s each on 16 vCPUs (AMD EPYC).", "r²SCAN+rVV10 single point on a slab, with a search for lower electronic states, 2 runs (96 to 114 atoms): 161 to 187 s each on 16 vCPUs (AMD EPYC).", "optB88-vdW single point on a slab, with a search for lower electronic states, 2 runs (96 to 114 atoms): 31 to 57 s each on 16 vCPUs (AMD EPYC).", "RPBE single point on a slab, with a search for lower electronic states, 2 runs (96 to 114 atoms): 26 to 79 s each on 16 vCPUs (AMD EPYC, Intel Xeon).", "rev-vdW-DF2 force constants of an adsorbate by finite differences in the DFT code, 3 runs (114 atoms): 1,297 to 1,439 s each on 16 vCPUs (Intel Xeon)."]}